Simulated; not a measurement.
{"material": "amorphous SiO₂/largely crystalline HfO₂ with an oxide layer of 50% Be and 50% Nb, at 10.9×10¹⁴ cations/cm²", "family": "thinner and thicker dipole layers between amorphous silica and largely crystalline hafnia", "design": {"dopant": "Nb", "codopant": "Be", "share": 50, "cations": 12}, "added_cations_1e14_per_cm2": {"Be": 5.44, "Nb": 5.44}, "method": "Learned potentials made this structure. NEP89 quenched the two films, and PET-MAD relaxed them, and then, with every mass set to 25 u, melted the middle of the stack at 5000 K, held it at 3200 K for 4.5 ps, cooled it to 1400 K in 9 ps and then to 100 K, and relaxed it. r²SCAN at 500 eV (PAW, Γ point, dipole correction) then relaxed it for up to 12 steps, towards 0.12 eV/Å. Atoms tagged 0 stayed where the potentials put them, and those tagged 2 moved as one body. The undoped stacks' and crystalline oxides' values were calculated beforehand in the DFT code, with the same PAW files. A threshold shift is the vacuum step of a blank, which is the same stack with a layer of HfO₂, less this stack's. The blank's layer has as many cations as this one. What HSE06 adds to the blank is taken from a blank with eight. No cell was tested for whether bonds still join the silica to the hafnia.", "check_against_measurements": "At this dose the method failed its check. With La, Al and Y, mean shifts from the blank were 0.37 V off, where predicting no shift gives 0.29, though the three came out in the measured order. From the stack with no layer, which wasn't the check's zero, they were 0.20 V off. The measured values were interpolated or scaled from other doses, and the other elements and quantities are unchecked at this one. No measured shift was compared for Be. No measured shift was compared for Nb.", "limits": "There is no silicon channel, gate metal or fixed charge, and the layer was put at the interface by hand. The potentials have no explicit long-range electrostatics. PET-MAD's energies favour large dipoles more than r²SCAN's do, so it probably exaggerates differences between layers. The slab's free faces can set its gap. The melt's height is fixed by an assumed volume for each oxide, which the added thickness mostly repeats.", "note": "This is one small glass. Its step scatters from glass to glass by 0.6 to 1.2 V, depending on the layer, so only the mean of many is a prediction. A state's shares are as the DFT code divides it among the atoms, and another division would give other shares.", "zero_of_the_shifts": "The blank only adds HfO₂ to HfO₂, which should shift nothing, yet its vacuum step lies 0.41 ± 0.05 V from that of the stack with no layer, for an unknown cause. So the zero of these shifts is unsure by about that much, and those from the blank were mostly more negative than the measured ones. This layer's mean shift is negative from the blank and positive from the stack with no layer, so the calculation doesn't show which way it moves a threshold.", "threshold_shift_of_all_cells_V": {"mean": -0.128, "standard_error": 0.07, "cells": 126, "mean_from_the_stack_with_no_layer": 0.292}, "r2SCAN": {"vacuum_step_hafnia_less_silica_eV": -1.49, "slab_gap_eV": 3.344, "highest_filled_state_shares": {"O": 0.95, "Si": 0.0, "Hf": 0.05, "Nb": 0.0, "Be": 0.0}, "lowest_empty_state_shares": {"O": 0.32, "Si": 0.01, "Hf": 0.01, "Nb": 0.65, "Be": 0.0}, "threshold_shift_V": 0.393, "largest_force_left_eV_per_angstrom": 0.097, "dopants": {"Be": {"effective_coordination_number": 3.43, "oxygen_bond_angstrom": 1.588, "share_of_its_oxygens_on_Si": 0.45, "share_of_its_oxygens_on_Hf": 0.45}, "Nb": {"effective_coordination_number": 4.44, "oxygen_bond_angstrom": 1.912, "share_of_its_oxygens_on_Si": 0.27, "share_of_its_oxygens_on_Hf": 0.46}}, "Si_O_Si_bridges": 41, "oxygens_on_one_Si": 14, "O_O_bonds": 0}, "structure_from_the_learned_potentials": {"cell_angstrom": [10.5, 10.5, 30.0], "elements": "O O Si O Si Si Si O O O O Si O O O O O O O Si O Si O Si O Si Si O O Si O Si O O O O O Si O O Si O Si Si O O Si O O O O Si Si O O O Si O Si O O O O O O O O Si O Si Si O O O O O Hf O O Hf Hf Hf O O Hf O O O O O Hf O O Hf Hf Hf Hf O O O O O Hf O Hf O O O Hf O O O O O O O Hf Hf Hf Hf Hf O Hf Hf O O O O O O Hf O O Hf O O O Hf O O Hf O O O O O Nb O Be Be O O O Nb Nb O O Be O Nb O Be O O O O Be O Nb O O Nb Be O O O O", "tags": "101011100100100101101010100100100100001110111010000001001110011101100010112121111111211222211212121111211221211222221111112121111111211112211111111111111111111111111111111111111", "positions_angstrom": [[3.393, 1.042, 9.835], [4.858, 1.587, 7.606], [4.88, 6.727, 9.544], [4.294, 5.002, 6.685], [10.021, 1.786, 10.49], [3.504, 0.814, 11.434], [1.883, 8.954, 12.345], [9.667, 4.363, 6.089], [8.791, 8.791, 8.232], [2.711, 1.398, 12.772], [9.619, 6.216, 7.752], [8.195, 3.984, 6.71], [4.224, 5.583, 10.493], [8.882, 0.385, 5.138], [7.023, 5.058, 6.354], [0.914, 2.265, 9.958], [2.601, 3.229, 5.873], [3.136, 9.726, 11.636], [6.652, 3.097, 10.387], [2.325, 1.642, 5.974], [8.665, 10.194, 13.483], [7.65, 1.052, 5.983], [1.862, 7.372, 11.918], [9.894, 7.629, 8.489], [2.084, 8.914, 13.976], [5.708, 5.776, 6.941], [1.197, 8.036, 6.213], [1.122, 4.875, 10.875], [0.794, 8.129, 7.81], [0.125, 5.529, 6.658], [5.47, 7.777, 10.634], [8.999, 10.402, 8.238], [2.305, 1.253, 7.577], [3.101, 3.27, 11.044], [0.942, 1.291, 5.231], [7.701, 0.554, 7.535], [5.988, 5.991, 8.529], [3.509, 1.893, 8.484], [5.257, 3.832, 12.379], [6.284, 9.523, 12.504], [3.92, 4.478, 11.646], [0.524, 9.231, 5.36], [6.452, 8.033, 11.909], [1.384, 8.091, 15.174], [8.134, 8.808, 16.165], [8.339, 3.732, 8.306], [8.894, 6.713, 11.005], [3.242, 3.494, 8.493], [4.696, 9.592, 7.05], [5.389, 7.23, 6.28], [7.774, 2.646, 5.931], [4.857, 0.524, 6.348], [4.173, 8.086, 6.957], [7.931, 7.958, 11.27], [3.883, 7.493, 8.451], [3.593, 0.827, 5.365], [7.98, 3.92, 9.887], [3.36, 3.323, 14.957], [7.138, 0.106, 13.397], [1.544, 5.079, 7.318], [6.196, 0.616, 5.45], [7.955, 4.304, 13.139], [5.045, 1.26, 11.669], [10.042, 7.287, 10.032], [0.556, 6.672, 5.592], [9.246, 0.604, 9.686], [8.06, 5.468, 10.357], [10.387, 0.167, 5.718], [2.803, 8.039, 6.097], [2.924, 4.26, 7.088], [6.044, 2.504, 11.798], [10.269, 0.291, 7.328], [5.216, 2.77, 21.365], [8.411, 1.12, 22.122], [6.141, 4.602, 23.039], [3.875, 4.734, 20.187], [1.867, 6.348, 24.015], [4.963, 6.359, 21.824], [6.754, 1.03, 18.746], [0.881, 6.454, 20.731], [5.064, 6.138, 19.498], [10.26, 2.3, 16.327], [8.579, 6.182, 15.427], [8.607, 8.095, 22.038], [9.552, 1.099, 23.793], [7.551, 3.016, 20.18], [2.161, 9.899, 18.345], [6.14, 1.101, 23.046], [8.338, 2.849, 24.14], [3.196, 8.1, 23.977], [7.029, 6.354, 22.42], [10.49, 6.542, 17.149], [0.771, 6.661, 14.592], [1.867, 9.845, 24.019], [4.139, 8.19, 22.145], [7.03, 2.85, 22.421], [0.809, 4.809, 18.005], [8.336, 6.343, 24.136], [6.928, 5.962, 20.393], [4.52, 2.479, 17.42], [2.653, 4.292, 17.591], [9.366, 6.834, 19.824], [9.554, 4.6, 23.78], [1.788, 6.463, 18.954], [3.263, 0.792, 17.549], [3.192, 1.097, 23.966], [0.115, 2.841, 23.077], [2.791, 9.879, 22.193], [7.03, 9.851, 22.424], [8.555, 4.697, 22.018], [2.456, 6.427, 22.06], [8.335, 9.845, 24.146], [0.114, 6.347, 23.08], [0.114, 9.845, 23.088], [6.139, 8.101, 23.047], [0.827, 4.594, 24.853], [4.146, 4.479, 22.144], [4.044, 1.083, 22.16], [5.623, 9.661, 19.387], [8.591, 4.824, 19.833], [5.533, 2.557, 19.241], [6.688, 8.211, 18.15], [9.552, 8.1, 23.789], [8.478, 7.166, 17.521], [3.194, 4.601, 23.965], [0.858, 8.403, 20.351], [8.129, 5.318, 18.005], [9.258, 0.703, 17.151], [7.393, 9.567, 20.406], [5.678, 4.397, 18.35], [1.215, 8.262, 18.048], [5.164, 9.91, 21.502], [0.826, 1.1, 24.862], [8.734, 1.487, 19.015], [8.723, 2.612, 14.99], [4.22, 0.958, 19.603], [0.188, 4.68, 20.012], [1.866, 2.846, 24.013], [0.825, 8.094, 24.861], [9.64, 8.805, 18.215], [9.416, 8.957, 20.276], [0.524, 1.685, 14.486], [9.658, 6.322, 12.363], [2.812, 2.802, 22.186], [9.965, 1.383, 12.089], [0.178, 4.322, 16.114], [9.308, 2.875, 13.296], [1.691, 1.856, 16.769], [9.881, 10.379, 12.617], [1.717, 3.459, 10.447], [7.173, 1.719, 12.755], [6.423, 0.058, 14.865], [0.363, 9.012, 16.078], [6.233, 9.216, 16.238], [4.348, 4.44, 16.839], [2.486, 7.798, 16.377], [0.193, 4.066, 13.303], [9.462, 9.646, 16.719], [9.784, 3.077, 18.283], [0.995, 5.778, 12.421], [6.4, 6.866, 13.082], [3.319, 4.747, 14.338], [4.437, 6.327, 17.575], [3.693, 5.697, 15.41], [3.006, 5.109, 12.881], [9.889, 0.349, 19.987], [3.922, 7.037, 16.219], [3.384, 0.431, 15.504], [7.198, 5.558, 14.298], [0.458, 9.555, 12.025], [4.44, 8.068, 19.957], [2.433, 1.704, 14.619], [10.286, 5.833, 15.635], [6.074, 4.709, 15.415], [9.127, 3.154, 10.748], [4.96, 10.01, 17.446], [5.26, 7.868, 15.599]]}, "structure_after_r2SCAN": {"cell_angstrom": [10.5, 10.5, 30.0], "elements": "O O Si O Si Si Si O O O O Si O O O O O O O Si O Si O Si O Si Si O O Si O Si O O O O O Si O O Si O Si Si O O Si O O O O Si Si O O O Si O Si O O O O O O O O Si O Si Si O O O O O Hf O O Hf Hf Hf O O Hf O O O O O Hf O O Hf Hf Hf Hf O O O O O Hf O Hf O O O Hf O O O O O O O Hf Hf Hf Hf Hf O Hf Hf O O O O O O Hf O O Hf O O O Hf O O Hf O O O O O Nb O Be Be O O O Nb Nb O O Be O Nb O Be O O O O Be O Nb O O Nb Be O O O O", "tags": "101011100100100101101010100100100100001110111010000001001110011101100010112121111111211222211212121111211221211222221111112121111111211112211111111111111111111111111111111111111", "positions_angstrom": [[3.399, 1.044, 9.823], [4.858, 1.587, 7.606], [4.901, 6.746, 9.54], [4.294, 5.002, 6.685], [10.089, 1.836, 10.416], [3.633, 0.78, 11.394], [2.026, 8.974, 12.258], [9.667, 4.363, 6.089], [8.791, 8.791, 8.232], [2.858, 1.374, 12.716], [9.619, 6.216, 7.752], [8.195, 3.984, 6.71], [4.263, 5.605, 10.493], [8.882, 0.385, 5.138], [7.023, 5.058, 6.354], [0.941, 2.357, 9.822], [2.601, 3.229, 5.873], [3.313, 9.688, 11.564], [6.702, 3.149, 10.361], [2.325, 1.642, 5.974], [8.812, 10.245, 13.365], [7.65, 1.052, 5.983], [1.965, 7.4, 11.826], [9.894, 7.629, 8.489], [2.265, 8.965, 13.878], [5.708, 5.776, 6.941], [1.197, 8.036, 6.213], [1.196, 4.91, 10.816], [0.794, 8.129, 7.81], [0.125, 5.529, 6.658], [5.526, 7.796, 10.612], [8.999, 10.402, 8.238], [2.305, 1.253, 7.577], [3.144, 3.292, 11.015], [0.942, 1.291, 5.231], [7.701, 0.554, 7.535], [5.988, 5.991, 8.529], [3.509, 1.893, 8.484], [5.307, 3.829, 12.363], [6.394, 9.56, 12.459], [3.972, 4.484, 11.627], [0.524, 9.231, 5.36], [6.541, 8.068, 11.856], [1.588, 8.144, 15.084], [8.37, 8.89, 16.087], [8.339, 3.732, 8.306], [8.959, 6.747, 10.995], [3.242, 3.494, 8.493], [4.696, 9.592, 7.05], [5.389, 7.23, 6.28], [7.774, 2.646, 5.931], [4.857, 0.524, 6.348], [4.173, 8.086, 6.957], [8.005, 8.012, 11.186], [3.883, 7.493, 8.451], [3.593, 0.827, 5.365], [8.03, 3.96, 9.882], [3.537, 3.353, 14.851], [7.28, 0.143, 13.318], [1.544, 5.079, 7.318], [6.196, 0.616, 5.45], [8.067, 4.32, 13.088], [5.165, 1.267, 11.56], [10.118, 7.289, 10.02], [0.556, 6.672, 5.592], [9.277, 0.635, 9.67], [8.118, 5.504, 10.354], [10.387, 0.167, 5.718], [2.803, 8.039, 6.097], [2.924, 4.26, 7.088], [6.121, 2.531, 11.76], [10.269, 0.291, 7.328], [5.484, 2.925, 21.253], [8.694, 1.266, 22.018], [6.418, 4.749, 22.94], [4.06, 4.948, 20.127], [2.143, 6.495, 23.916], [5.25, 6.505, 21.745], [7.038, 1.123, 18.65], [1.19, 6.56, 20.615], [5.317, 6.27, 19.407], [10.481, 2.375, 16.234], [8.788, 6.243, 15.349], [8.878, 8.232, 21.944], [9.828, 1.247, 23.694], [7.829, 3.127, 20.089], [2.457, 9.969, 18.239], [6.416, 1.248, 22.947], [8.614, 2.996, 24.041], [3.472, 8.247, 23.878], [7.306, 6.501, 22.321], [10.722, 6.62, 17.052], [0.959, 6.721, 14.509], [2.143, 9.992, 23.92], [4.419, 8.329, 22.055], [7.306, 2.998, 22.322], [1.062, 4.886, 17.91], [8.612, 6.491, 24.037], [7.196, 6.087, 20.304], [4.825, 2.559, 17.301], [2.9, 4.327, 17.522], [9.644, 6.935, 19.742], [9.83, 4.747, 23.681], [2.034, 6.562, 18.825], [3.525, 0.89, 17.449], [3.468, 1.245, 23.867], [0.391, 2.989, 22.978], [3.062, 10.029, 22.101], [7.306, 9.999, 22.325], [8.824, 4.829, 21.926], [2.74, 6.588, 21.977], [8.612, 9.993, 24.047], [0.39, 6.494, 22.981], [0.39, 9.993, 22.99], [6.416, 8.249, 22.948], [1.103, 4.742, 24.754], [4.419, 4.629, 22.051], [4.311, 1.228, 22.056], [5.901, 9.772, 19.302], [8.867, 4.945, 19.758], [5.823, 2.638, 19.14], [6.935, 8.293, 18.078], [9.828, 8.247, 23.69], [8.738, 7.238, 17.43], [3.47, 4.749, 23.866], [1.134, 8.505, 20.254], [8.366, 5.399, 17.928], [9.506, 0.779, 17.088], [7.682, 9.7, 20.312], [5.892, 4.498, 18.31], [1.468, 8.365, 17.94], [5.442, 10.054, 21.406], [1.103, 1.247, 24.763], [9.022, 1.588, 18.947], [8.898, 2.647, 14.939], [4.492, 1.08, 19.508], [0.463, 4.786, 19.927], [2.142, 2.994, 23.914], [1.102, 8.241, 24.762], [9.889, 8.902, 18.131], [9.704, 9.063, 20.184], [0.702, 1.736, 14.402], [9.719, 6.378, 12.363], [3.079, 2.944, 22.096], [10.132, 1.436, 12.013], [0.408, 4.392, 16.029], [9.445, 2.912, 13.231], [1.92, 1.897, 16.658], [10.045, 10.436, 12.527], [1.798, 3.509, 10.336], [7.27, 1.753, 12.698], [6.613, 0.11, 14.803], [0.588, 9.087, 15.988], [6.463, 9.264, 16.164], [4.593, 4.51, 16.763], [2.715, 7.866, 16.262], [0.296, 4.128, 13.248], [9.695, 9.723, 16.646], [10.074, 3.155, 18.207], [1.079, 5.828, 12.349], [6.547, 6.896, 13.022], [3.44, 4.79, 14.294], [4.67, 6.414, 17.485], [3.879, 5.746, 15.338], [3.063, 5.139, 12.851], [10.189, 0.451, 19.9], [4.146, 7.096, 16.12], [3.63, 0.484, 15.428], [7.398, 5.626, 14.233], [0.619, 9.608, 11.936], [4.7, 8.198, 19.876], [2.621, 1.73, 14.558], [10.498, 5.9, 15.565], [6.279, 4.792, 15.367], [9.177, 3.181, 10.735], [5.221, 10.102, 17.371], [5.514, 7.905, 15.512]]}, "run_times": ["melt and quench of 2 cells with the learned potential PET-MAD, 64 runs (177 atoms): 2,100 to 5,420 s each on 4 vCPUs (AMD EPYC, Intel Xeon).", "r²SCAN relaxation, 127 runs (177 atoms): 115 to 738 s each on 16 vCPUs (AMD EPYC, Intel Xeon).", "HSE06 single point, 4 runs (177 atoms): 435 to 541 s each on 16 vCPUs (AMD EPYC)."]}